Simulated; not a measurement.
{"formula": "NaAg(NO3)2", "space_group": "C2/c", "property": "relaxed structure and formation energy", "method": {"name": "r²SCAN", "program": "dft", "known_error": "On oxides and halides in our tests, it missed measured formation enthalpies by 0.07 eV per atom and volumes by 1% on average. Its competing phases and elements may have used any of our builds. Put on one zero, their energies agreed within 0.13 meV per atom in nine of ten, but about one magnetic run in fifty ended in another state."}, "notes": ["A learned potential took the relaxation's first steps, and DFT finished it. No distortion of lower symmetry was looked for, except any that an order of spins or orbitals brings, so the crystal may be unstable against one.", "The hull is built from a list of measured and predicted phases of these elements, in the same method. Most of those were relaxed by a learned potential and then loosely by DFT, which in a few left the potential's cell as it was.", "In our tests the cohesive energies of 22 transition metals missed by 0.4 eV per atom on average, and a compound carries its elements' errors in proportion.", "A label such as O1 counts that element's sites, in the structure's order.", "The formation energy is relative to bcc Na, fcc Ag, N₂ molecules and O₂ molecules.", "Our list of phases has no other structure of this formula, so none was compared.", "r²SCAN puts Cu's and Ag's filled d levels too high, so such a compound's gap is typically 0.8 to 1.5 eV too narrow, and can close."], "values": {"formation_energy_eV_per_atom": -0.641, "energy_above_hull_meV_per_atom": 10, "cohesive_energy_eV_per_atom": 3.7, "band_gap_eV": 2.59, "gap_is_direct": true, "least_direct_gap_eV": 2.59, "density_g_per_cm3": 3.34, "volume_Å3_per_atom": 12.68, "magnetic_order": "none", "dimensions_of_bonding": 3, "is_polar": false, "nearest_neighbours_Å": {"N–O": 1.25, "Na–O": 2.35, "Ag–O": 2.41}, "neighbours": {"Na": "6 O (2 at 2.35 and 4 at 2.39 Å)", "Ag": "6 O (2 at 2.41, 2 at 2.48 and 2 at 2.57 Å)", "N": "3 O (2 at 1.25 and 1 at 1.26 Å)", "O1": "1 N at 1.25 Å, 1 Na at 2.35 Å and 1 Ag at 2.57 Å", "O2": "1 N at 1.25 Å, 1 Na at 2.39 Å and 1 Ag at 2.48 Å", "O3": "1 N at 1.26 Å, 1 Na at 2.39 Å and 1 Ag at 2.41 Å"}, "shortest_distances_of_other_pairs_Å": {"Ag–Ag": 3.85, "Na–Ag": 3.97}, "lowest_mixture_of_other_formulas": [{"formula": "AgNO3", "space_group": "Pbca", "share_of_atoms": 0.5, "formation_energy_eV_per_atom": -0.3, "structure_is_from": "the Materials Project"}, {"formula": "NaNO3", "space_group": "R-3c", "share_of_atoms": 0.5, "formation_energy_eV_per_atom": -1.001, "structure_is_from": "the Materials Project"}], "energy_above_that_mixture_meV_per_atom": 10}, "structure": {"cell": {"a": 8.449, "b": 10.009, "c": 6.179, "beta": 103.99}, "sites": [["Na", "4e", 0, 0.1359, 0.25], ["Ag", "4e", 0, 0.6148, 0.25], ["N", "8f", 0.2448, 0.1137, 0.7481], ["O", "8f", 0.1275, 0.1744, 0.6266], ["O", "8f", 0.1359, 0.3233, 0.1387], ["O", "8f", 0.2428, 0.0122, 0.2564]], "relaxed_in": "r²SCAN", "before_relaxation": {"source": "a calculated one from the Alexandria database", "space_group": "C2/c", "cell": {"a": 8.479, "b": 10.326, "c": 6.463, "beta": 105.14}, "sites": [["Na", "4e", 0, 0.1394, 0.25], ["Ag", "4e", 0, 0.6259, 0.25], ["N", "8f", 0.2462, 0.1098, 0.7476], ["O", "8f", 0.1268, 0.1688, 0.6257], ["O", "8f", 0.1342, 0.3275, 0.1385], ["O", "8f", 0.2449, 0.0137, 0.255]]}}, "notes_on_the_results": {"notes": ["Through its 6 O, Na shares edges with 2 Ag, and corners with 2 Ag and 6 N. Through its 6 O, Ag shares edges with 2 Na, and corners with 2 Na and 6 N. Through its 3 O, N shares corners with 3 Na and 3 Ag.", "No moments survive from a start with parallel spins.", "The band gap is direct, at the zone-boundary point k = (0, 1, 0). The valence bands are as high at a point near k = (0.85, 0, −0.15), to within 0.01 eV. Here k is in the reciprocal axes of the conventional cell."]}, "run_times": {"relaxation_and_ground_state": ["The learned potential PET-MAD, first guess at the structure, which DFT may not use (20 atoms): 19 s on 4 vCPUs (AMD EPYC).", "r²SCAN single point (20 atoms, 40 k-points, spin-polarised): 20 s on 4 vCPUs (Intel Xeon).", "r²SCAN single point (20 atoms, 160 k-points): 10 s on 16 vCPUs (Intel Xeon).", "r²SCAN relaxation (20 atoms, 40 k-points, 7 steps): 9 s on 16 vCPUs (AMD EPYC).", "r²SCAN single point with band energies, 2 runs (20 atoms, 40 k-points): 7 s (bands at 46 k-points) and 21 s (bands at 97 k-points) on 16 vCPUs (Intel Xeon).", "Together these used 15 vCPU-minutes."]}}